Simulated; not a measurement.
{"formula": "TiVCo2", "space_group": "P4/mmm", "property": "electric field gradients and quadrupole couplings", "method": {"name": "r²SCAN", "program": "dft", "known_error": "In our tests on 74 crystals, none a known magnet or with a U, 83 quadrupole couplings lay typically 10% from the measured ones, but small ones can be far off, and in four salts with nearly degenerate d orbitals Fe's Mössbauer splittings were mostly 1.6 to 3 times too large."}, "notes": ["The gradients are for atoms at rest. Vzz is the tensor's principal value of largest size. A coupling is the size of eQVzz/h, for the isotope's tabulated quadrupole moment Q (Stone, IAEA, INDC(NDS)-0833, 2021).", "The gradients are those of the magnetic state, whose order, uneven filling of the orbitals or slight distortion can give a site a gradient or an asymmetry that the structure's symmetry forbids. Where it makes a site's atoms differ, the largest is given. An NQR line leaves out the hyperfine field of that order, which would split it.", "The remaining notes are on the crystal's structure and ground state.", "r²SCAN puts the magnetic metals Cr, Fe and Co too low in energy beside many of their compounds, so one that has been made can seem unstable, most of all where that element is among its competing phases.", "r²SCAN can give a metal moments that are too large, or that the real one lacks, and can choose the wrong order."], "caution": "Some of these results are doubtful; see the notes after them.", "structure": {"cell": {"a": 2.948, "c": 5.836}, "sites": [["Ti", "1a", 0, 0, 0], ["V", "1b", 0, 0, 0.5], ["Co", "2h", 0.5, 0.5, 0.2546]], "relaxed_in": "r²SCAN", "starting_structure": "a calculated one from the Alexandria database"}, "values": {"sites": {"Ti": {"Vzz_1e21_V_per_m2": -0.92, "asymmetry": 0.0, "isotope": "49Ti", "quadrupole_coupling_size_MHz": 5.51, "highest_NQR_line_MHz": 1.18}, "V": {"Vzz_1e21_V_per_m2": 0.26, "asymmetry": 0.0, "Vzz_axis": "along c", "isotope": "51V", "quadrupole_coupling_size_MHz": 0.328, "highest_NQR_line_MHz": 0.07}, "Co": {"Vzz_1e21_V_per_m2": -0.32, "asymmetry": 0.0, "isotope": "59Co", "quadrupole_coupling_size_MHz": 3.23, "highest_NQR_line_MHz": 0.692}}}, "ground_state": {"method": "r²SCAN", "program": "dft", "energy_above_hull_meV_per_atom": 10, "magnetic_order": "ferromagnetic"}, "notes_on_the_results": {"notes": ["By Löwdin's projections, V's d orbitals hold 3.99 electrons, and dxy + dx²−y² − (dxz + dyz)/2 − dz² is −0.04, with z along the axis of Vzz. These counts move charge from anions to cations, so they compare only between sites with like neighbours, and to about 0.03 electron. A positive imbalance makes Vzz more positive, but uneven p orbitals, which aren't counted, often outweigh it.", "At Ti and Co, a coarser mesh of k-points may change the gradient by up to a quarter, or by 0.04 × 10²¹ V/m² where it is small.", "The remaining notes are on the crystal's structure and ground state.", "The crystal's relaxation moved far from the starting structure."]}, "run_times": {"this_property": ["r²SCAN single point with electric field gradients, 2 runs (4 atoms, spin-polarised): 33 s (7,938 k-points) and 94 s (20,184 k-points) on 16 vCPUs (AMD EPYC).", "r²SCAN single point (4 atoms, 3,872 k-points, spin-polarised): 79 s on 4 vCPUs (AMD EPYC).", "Together these used 39 vCPU-minutes."]}}